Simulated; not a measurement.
{"reaction": "BiEt3 → BiHEt2 + C2H4", "what": "β-Hydride elimination from Et in triethylbismuth, in the gas", "ligands": {"Et": "ethyl"}, "about": "Each species is calculated as one uncharged molecule in vacuum, in its lowest form found, whatever its form in a real solid, liquid or vapour. Molecules are chosen to fill series, and some have never been made.", "series": ["β-Hydride elimination from Et in MEt3, in the gas", "β-Hydride elimination from X in BiX3, in the gas"], "method": {"program": "The DFT code, in Gaussian basis sets, with all electrons and scalar relativity (X2C).", "structures": "Shapes, conformers and spins were searched with the learned potential OrbMol-v2. The lowest few of each spin were then relaxed in PBE0-D3(BJ), which also gave the harmonic vibrations. That used x2c-TZVPPall on C and H, and the energies' basis on other atoms.", "energies": "Single points on those structures, each with a search for lower electronic states, in x2c-TZVPPall (quadruple zeta from K on) with added diffuse functions, and with no counterpoise correction. Open shells are unrestricted, and so is a singlet where that lowers it. Each species has the spin that is lowest in ωB97M-V, which is the main method. ωB97M(2) is a double hybrid.", "CCSD(T)": "On restricted Hartree–Fock orbitals, in x2c-TZVPPall, plus MP2's change on going to x2c-QZVPPall with added diffuse functions. Hf to Hg instead have cc-pwCVTZ-PP and cc-pwCVQZ-PP, with core potentials. The valence is correlated, with any shells just under it, and the rest is frozen. It isn't extrapolated to a complete basis.", "thermal_terms": "An ideal gas at 1 bar, of rigid rotors with PBE0-D3(BJ)'s unscaled harmonic vibrations. The entropy of modes under about 100 cm⁻¹ is damped by Grimme's formula. Only one conformer counts, so entropies and free energies of floppy molecules are rough. All the methods share these terms, and the spin–orbit shift.", "charges_and_bond_orders": "Intrinsic charges and spin populations come from the DFT code's own form of intrinsic atomic orbitals, and bond orders are Wiberg–Mayer indices in similar orbitals.", "spin_orbit_coupling": "Its shift is that of self-consistent two-component PBE0, in a triple-zeta basis with spin–orbit core potentials on heavy atoms. A light degenerate radical has its first-order lowering instead, and a free F, Cl or Br atom has its hydride's shift plus that lowering (an atom's from the DFT code's built-in PBE atom)."}, "check_against_measurements": "This kind of step is unchecked, as the check had no such case. On 16 measured enthalpies of reductive elimination (of H2, CH4, SiH4 or a halogen, mostly from groups 13 and 14), ωB97M-V is off by a mean of 11 kJ/mol (3.7%), and passes the marks that were set beforehand.", "check_of_the_search": "Of 139 random reactions that were searched again, with 2.5 times the effort and other random starts, 0 of 263 species and 2 of 32 saddles came out over 4 kJ/mol lower. The largest fall in a barrier was 41 kJ/mol (13%). The reaction enthalpies moved by a mean of 0.1 kJ/mol (0.04%). That leaves out 1 whose repeat hadn't ended.", "products_less_reactants": {"enthalpy_at_298_K_kJ_per_mol": {"ωB97M-V": 103.8, "PBE0-D3(BJ)": 117.2, "r²SCAN-D4": 109.5, "ωB97M(2)": 108.1, "CCSD(T)": 104.5}, "agreement": "The 5 values agree on its sign. They span 13 kJ/mol, or 13% of ωB97M-V's.", "its_parts_kJ_per_mol": {"ωB97M-V electronic energy": 120.9, "spin–orbit shift": 0.3, "PBE0-D3(BJ) zero-point energy": -19.0, "heating to 298 K": 1.6}, "PBE0-D3(BJ)_entropy_at_298_K_J_per_mol_K": 162, "ωB97M-V_Gibbs_energy_at_1_bar_kJ_per_mol": {"298 K": 55, "500 K": 21, "700 K": -13}, "D3(BJ)_dispersion's_part_of_PBE0's_value_kJ_per_mol": 13.2}, "barrier": {"path": "One step, in the reactant's spin, in which a hydrogen moves from the ligand's β carbon to the centre, through a four-membered ring. No other mechanism was searched, and one may be faster.", "search": "It's the lowest found in 32 tries with the learned potential OrbMol-v2, refined in PBE0-D3(BJ). It was followed downhill to both sides in PBE0-D3(BJ) too.", "check_against_measurements": "This reaction counts as unchecked, as the check had too few cases like it. A check on 9 measured activation energies (of β-hydride elimination from alkyls of B, Al and Ga, and of the decay of SiH4, Si2H6 and GeH4) missed its marks, as only 5 gave a saddle in PBE0. With ωB97M-V added for such saddles, 9 of the same cases give one, and ωB97M-V is off by a mean of 10 kJ/mol (6.3%), and most on Si2H6, whose saddle lies under its products. Its changes between like molecules are 83% off, and too few are clear for a verdict.", "from_the_separate_reactants_to_the_saddle_without_tunnelling": {"enthalpy_at_298_K_kJ_per_mol": {"ωB97M-V": 236.7, "PBE0-D3(BJ)": 215.3, "r²SCAN-D4": 200.0, "ωB97M(2)": 235.2, "CCSD(T)": 217.6}, "agreement": "The 5 values agree on its sign. They span 37 kJ/mol, or 16% of ωB97M-V's.", "its_parts_kJ_per_mol": {"ωB97M-V electronic energy": 259.9, "spin–orbit shift": -4.4, "PBE0-D3(BJ) zero-point energy": -18.7, "heating to 298 K": -0.1}, "PBE0-D3(BJ)_entropy_at_298_K_J_per_mol_K": 5, "ωB97M-V_Gibbs_energy_at_1_bar_kJ_per_mol": {"298 K": 235, "500 K": 234, "700 K": 232}, "D3(BJ)_dispersion's_part_of_PBE0's_value_kJ_per_mol": 1.3}, "saddle_in_PBE0-D3(BJ)": {"imaginary_wavenumber_cm⁻¹": 725, "breaking": [{"bond": "C–H", "length_Å": 1.349, "order": 0.49}, {"bond": "Bi–C", "length_Å": 3.03, "order": 0.53}], "forming": [{"bond": "Bi–H", "length_Å": 2.031, "order": 0.48}], "moving_hydrogen's_intrinsic_charge_e": 0.05, "centre's_intrinsic_charge_e": 0.54, "atoms_Å": "Bi 0.000 0.000 0.000; C -1.656 1.639 2.220; C -1.773 1.256 0.755; H -1.567 0.760 2.864; H -0.780 2.264 2.406; H -2.530 2.201 2.567; H -1.844 2.139 0.116; H -2.665 0.654 0.572; C 1.158 2.978 0.039; C 1.478 1.608 0.601; H 1.896 3.722 0.356; H 1.152 2.970 -1.054; H 0.180 3.334 0.367; H 1.491 1.613 1.693; H 2.452 1.249 0.269; C 2.259 -0.635 -1.872; C 2.596 -1.375 -0.741; H 2.851 0.252 -2.088; H 1.963 -1.189 -2.761; H 1.073 -0.010 -1.724; H 2.290 -2.407 -0.632; H 3.226 -0.967 0.038"}}, "rates": {"method": "Transition-state theory for this one path, with no tunnelling or recrossing. It's capped where the step or its reverse would outrun the collisions of hard spheres 5 Å across. It's the forward rate alone, in the high-pressure limit, so a small molecule at a reactor's pressure can be far slower, and a surface far faster. The rates aren't checked against measurements, and an error of 10 kJ/mol changes one 8-fold at 300 °C. The methods share their entropies, whose error can be tenfold too, and isn't in the spread.", "200 °C": {"log10_of_the_rate_per_s": {"ωB97M-V": -12.8, "PBE0-D3(BJ)": -10.5, "r²SCAN-D4": -8.8, "ωB97M(2)": -12.7, "CCSD(T)": -10.7}, "spread_across_methods_in_powers_of_ten": 4.1, "in_ωB97M-V": {"set_by": "the saddle", "ΔH_kJ_per_mol": 237, "log10_of_the_prefactor_of_exp(−ΔH/RT)_per_s": 13.4}}, "300 °C": {"log10_of_the_rate_per_s": {"ωB97M-V": -8.2, "PBE0-D3(BJ)": -6.2, "r²SCAN-D4": -4.8, "ωB97M(2)": -8.0, "CCSD(T)": -6.4}, "spread_across_methods_in_powers_of_ten": 3.3, "in_ωB97M-V": {"set_by": "the saddle", "ΔH_kJ_per_mol": 237, "log10_of_the_prefactor_of_exp(−ΔH/RT)_per_s": 13.5}}, "400 °C": {"log10_of_the_rate_per_s": {"ωB97M-V": -4.9, "PBE0-D3(BJ)": -3.2, "r²SCAN-D4": -2.0, "ωB97M(2)": -4.7, "CCSD(T)": -3.4}, "spread_across_methods_in_powers_of_ten": 2.8, "in_ωB97M-V": {"set_by": "the saddle", "ΔH_kJ_per_mol": 237, "log10_of_the_prefactor_of_exp(−ΔH/RT)_per_s": 13.6}}}, "species": [{"species": "BiEt3", "name": "triethylbismuth", "formula": "C6H15Bi", "spin": "singlet", "starts_relaxed": {"by the learned potential": 32, "by DFT, until clearly higher": 3}, "in_PBE0-D3(BJ)": {"bonds_to_the_centre": [{"ligand": "Et", "count": 3, "distances_Å": {"Bi–C": 2.264}, "bond_order": 0.93, "relaxed_force_constant_N_per_m": 172, "ligand's_intrinsic_charge_e": -0.22}], "angles_degrees": {"C–Bi–C": [94]}, "centre's_charge_e": {"intrinsic": 0.65, "Bader": 0.89}, "dipole_moment_D": 0.21, "highest_filled_level_eV": -6.27, "orbital_gap_eV": 6.09, "zero_point_energy_kJ_per_mol": 510.7, "entropy_at_298_K_J_per_mol_K": 449, "strongest_harmonic_infrared_bands_[cm⁻¹,km/mol]": [[1185, 32], [3029, 149], [3064, 33], [3091, 85], [3126, 81]], "atoms_Å": "Bi 0.000 0.000 0.000; C -1.010 -0.824 2.888; C -1.210 0.300 1.890; H -1.612 -0.678 3.790; H -1.291 -1.793 2.467; H 0.033 -0.900 3.205; H -2.253 0.377 1.577; H -0.917 1.266 2.303; C 1.109 2.571 -1.483; C -0.028 2.195 -0.553; H 1.075 3.630 -1.758; H 1.080 1.996 -2.411; H 2.083 2.390 -1.021; H -1.000 2.382 -1.013; H 0.009 2.756 0.382; C 2.143 1.290 2.032; C 1.999 0.132 1.068; H 1.399 1.248 2.830; H 3.128 1.294 2.510; H 2.026 2.252 1.529; H 2.122 -0.829 1.572; H 2.749 0.173 0.275"}}, {"species": "BiHEt2", "name": "diethylhydridobismuth", "formula": "C4H11Bi", "spin": "singlet", "starts_relaxed": {"by the learned potential": 32, "by DFT, until clearly higher": 3}, "in_PBE0-D3(BJ)": {"bonds_to_the_centre": [{"ligand": "H", "count": 1, "distances_Å": {"Bi–H": 1.795}, "bond_order": 0.96, "relaxed_force_constant_N_per_m": 189, "ligand's_intrinsic_charge_e": -0.13}, {"ligand": "Et", "count": 2, "distances_Å": {"Bi–C": 2.267}, "bond_order": 0.94, "relaxed_force_constant_N_per_m": 170, "ligand's_intrinsic_charge_e": -0.2}], "angles_degrees": {"C–Bi–C": [94], "C–Bi–H": [92, 93]}, "centre's_charge_e": {"intrinsic": 0.53, "Bader": 0.86}, "dipole_moment_D": 0.75, "highest_filled_level_eV": -6.56, "orbital_gap_eV": 6.21, "zero_point_energy_kJ_per_mol": 357.6, "entropy_at_298_K_J_per_mol_K": 392, "strongest_harmonic_infrared_bands_[cm⁻¹,km/mol]": [[569, 28], [1788, 267], [3029, 89], [3094, 52], [3129, 27]], "atoms_Å": "Bi 0.000 0.000 0.000; H -0.690 0.545 1.565; C -2.718 -1.694 0.295; C -1.245 -1.894 0.012; H -3.195 -1.065 -0.459; H -2.877 -1.217 1.264; H -3.256 -2.648 0.305; H -0.775 -2.537 0.758; H -1.079 -2.359 -0.963; C -1.639 0.625 -2.619; C -1.506 1.179 -1.214; H -0.685 0.638 -3.152; H -1.994 -0.408 -2.614; H -2.349 1.207 -3.215; H -1.149 2.210 -1.218; H -2.452 1.156 -0.674"}}, {"species": "C2H4", "name": "ethylene", "formula": "C2H4", "smiles": "C=C", "spin": "singlet"}], "run_times": ["search over shapes, conformers and spins, with the learned potential OrbMol-v2, 3 runs (6 to 22 atoms): 14 to 108 s each on 4 vCPUs (AMD EPYC).", "PBE0-D3(BJ) relaxations and vibrations, in the DFT code, 2 runs (16 to 22 atoms): 248 to 423 s each on 8 vCPUs (AMD EPYC).", "single points in four functionals, with PBE0's charges and bond orders, in the DFT code, 3 runs (16 to 22 atoms): 98 to 379 s each on 8 vCPUs (AMD EPYC).", "PBE0-D3(BJ) relaxations and vibrations, in the DFT code (6 atoms): 10 s on 4 vCPUs (AMD EPYC).", "single points in four functionals, with PBE0's charges and bond orders, in the DFT code (6 atoms): 17 s on 4 vCPUs (AMD EPYC).", "PBE0 single points without and with spin–orbit coupling, in the DFT code, 2 runs (22 atoms): 13 to 20 s each on 8 vCPUs (AMD EPYC).", "CCSD(T) in a triple-zeta basis, and MP2 in a quadruple-zeta one, in the DFT code, 2 runs (22 atoms): 296 to 376 s each on 32 vCPUs (AMD EPYC, Intel Xeon).", "PBE0 single points without and with spin–orbit coupling, in the DFT code, 2 runs (6 to 16 atoms): 3 to 15 s each on 4 vCPUs (AMD EPYC).", "CCSD(T) in a triple-zeta basis, and MP2 in a quadruple-zeta one, in the DFT code (16 atoms): 135 s on 16 vCPUs (Intel Xeon).", "CCSD(T) in a triple-zeta basis, and MP2 in a quadruple-zeta one, in the DFT code (6 atoms): 5 s on 4 vCPUs (AMD EPYC).", "search for the saddle point, with the learned potential OrbMol-v2 (22 atoms): 765 s on 4 vCPUs (AMD EPYC).", "PBE0-D3(BJ) saddle search and vibrations, in the DFT code (22 atoms): 696 s on 8 vCPUs (AMD EPYC)."]}